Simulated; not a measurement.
{"formula": "Na2Pb3S4", "space_group": "C2/m", "property": "orbital make-up of the electronic states", "method": {"name": "r²SCAN+rVV10, with Löwdin's projections of the states", "program": "our DFT code", "known_error": "In our tests on 61 crystals, our DFT code and VASP agreed within 0.05 eV on a centre and 1 point on a share nine times in ten, but another choice of orbitals often changes a share by 10 to 60% of itself, and typically moves a centre by 0.1 eV, or by 0.3 for an early metal's d and 0.7 for a metal's p."}, "notes": ["Our DFT code projects the states on free atoms' orbitals, made orthogonal by Löwdin's method, and our own script averages over energy, so counts and shares are approximate.", "A shell's centre is the mean energy of the middle 80% of its filled states, over all its element's atoms, and its marks are the means around their 10% and 90% points. Its count includes its share of the bonds, so a formally empty shell has one too.", "Energies are from the valence-band top, and states are counted down to −17 eV. A shell may have gaps between its marks, so its centre is a mean and needn't be a level. Weight in a distant band can pull a mark far out, and the centre too.", "The shares of the highest filled and the lowest empty state are means over any states that are degenerate with them. Those within 0.3 eV can differ, since a flatter band nearby can outweigh that state.", "The rest of the states lies in shells that aren't named, such as most elements' outer s, or in no orbital, as between the atoms. Most metals' empty p shells aren't projected on, so their neighbours' counts and shares take in part of that weight.", "These states are calculated without spin–orbit coupling, which would split Pb 6p.", "The remaining notes are on the crystal's structure and ground state.", "Without spin–orbit coupling, the gap in r²SCAN+rVV10 of a compound of Pb, Bi or Po can be far wider than the real one, as it is in PbTe and Bi₂Te₃.", "With spin–orbit coupling a gap in r²SCAN+rVV10 is usually too narrow, so it needn't be nearer the real one than the gap without."], "structure": {"cell": {"a": 13.83, "b": 4.224, "c": 10.797, "beta": 129.23}, "sites": [["Na", "4i", 0.3655, 0, 0.6401], ["Pb", "2a", 0, 0, 0], ["Pb", "4i", 0.175, 0, 0.7804], ["S", "4i", 0.245, 0, 0.3205], ["S", "4i", 0.395, 0, 0.0795]], "relaxed_in": "r²SCAN+rVV10", "starting_structure": "a calculated one from the Alexandria database"}, "values": {"filled_shells": {"Pb 6s": {"electrons_per_atom": 1.9, "centre_eV": -6.83, "lower_mark_eV": -9.3, "upper_mark_eV": -1.0}, "Pb 6p": {"electrons_per_atom": 1.6, "centre_eV": null, "lower_mark_eV": null, "upper_mark_eV": -1.3}, "S 3p": {"electrons_per_atom": 4.9, "centre_eV": -1.9, "lower_mark_eV": -4.4, "upper_mark_eV": -0.5}}, "shares_within_0.3_eV_of_the_valence_band_top_percent": {"S 3p": 74, "Pb 6s": 19, "Pb 6p": 4, "the rest": 3}, "shares_within_0.3_eV_of_the_conduction_band_bottom_percent": {"Pb 6p": 62, "S 3p": 9, "Pb 6s": 5, "the rest": 24}, "shares_of_the_highest_filled_state_percent": {"S 3p": 73, "Pb 6s": 19, "Pb 6p": 5, "the rest": 3}, "shares_of_the_lowest_empty_state_percent": {"Pb 6p": 67, "Pb 6s": 7, "S 3p": 7, "the rest": 19}}, "ground_state": {"method": "r²SCAN+rVV10", "program": "our DFT code", "energy_above_hull_meV_per_atom": 40, "magnetic_order": "none"}, "notes_on_the_results": {"notes": ["Part of Pb 6p lies far down, among the s bands, which pull its lower mark down to −12.0 eV, and can pull its centre too, which comes out at −3.62 eV, so neither is given as a value."]}, "run_times": {"this_property": ["Our DFT code, r²SCAN+rVV10 single point with density of states (9 atoms, 7×7×7 k-mesh, 14×14×14 k-mesh for the density of states): 95 s on 16 vCPUs (Intel Xeon)."]}}